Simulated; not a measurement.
{"formula": "SrCaSn3", "space_group": "Cmcm", "property": "Mössbauer parameters", "of": {"nucleus": "119Sn"}, "method": {"name": "r²SCAN", "program": "dft", "known_error": "In our tests its isomer shifts missed 27 measured ones by 0.12 mm/s on average, and its splittings were typically a quarter off, and too large for tin(II)."}, "notes": ["The parameters are for atoms at rest. Velocities are for the γ ray of 23.87 keV. The splitting has the sign of eQVzz, for the excited level's tabulated quadrupole moment Q of −132 mb (Stone, IAEA, INDC(NDS)-0833, 2021). A site's number counts its element's sites in the structure's order.", "The isomer shift is against CaSnO₃ or SnO₂, from the density at the nucleus by a straight line that is fitted to the measured shifts of 27 sites. How well it ranks similar crystals hasn't been tested.", "Spin–orbit coupling is left out, which can move the gradients at and beside Sn. In our tests it moved some heavy elements' by next to nothing, and Bi's in Bi₂Se₃ by over half."], "structure": {"cell": {"a": 4.771, "b": 30.542, "c": 4.458}, "sites": [["Sr", "4c", 0, 0.0799, 0.25], ["Ca", "4c", 0, 0.7956, 0.25], ["Sn", "4c", 0, 0.3715, 0.25], ["Sn", "4c", 0, 0.4712, 0.25], ["Sn", "4c", 0, 0.6895, 0.25]], "relaxed_in": "r²SCAN", "starting_structure": "a calculated one from the Alexandria database"}, "values": {"sites": {"Sn1": {"isomer_shift_mm_per_s": 2.17, "quadrupole_splitting_mm_per_s": 1.05, "Vzz_1e21_V_per_m2": -12.7, "asymmetry": 0.05, "Vzz_axis": "along a"}, "Sn2": {"isomer_shift_mm_per_s": 2.39, "quadrupole_splitting_mm_per_s": -1.12, "Vzz_1e21_V_per_m2": 13.4, "asymmetry": 0.09, "Vzz_axis": "along b (towards a neighbouring Sn)"}, "Sn3": {"isomer_shift_mm_per_s": 2.05, "quadrupole_splitting_mm_per_s": 1.11, "Vzz_1e21_V_per_m2": -13.1, "asymmetry": 0.36, "Vzz_axis": "along a"}}, "mean_isomer_shift_mm_per_s": 2.2}, "ground_state": {"method": "r²SCAN", "program": "dft", "energy_above_hull_meV_per_atom": 70, "magnetic_order": "none"}, "notes_on_the_results": {"notes": ["By Löwdin's projections, Sn1's valence shell holds 1.41 s and 2.87 p electrons, of which the p orbital along the axis of Vzz holds 1.15 electrons, and the two across it 0.86 each on average; Sn2's valence shell holds 1.45 s and 2.73 p electrons, of which the p orbital along the axis of Vzz holds 0.78 electrons, and the two across it 0.98 each on average; Sn3's valence shell holds 1.44 s and 3.11 p electrons, of which the p orbital along the axis of Vzz holds 1.22 electrons, and the two across it 0.95 each on average. These counts move charge from anions to cations, so they compare only between sites with like neighbours, and to about 0.03 electron. In our tests such counts followed large changes of a gradient, but not always those of about 10%. In a few test crystals an s electron was worth about +3.6 mm/s of shift, and a p electron −0.4."]}, "run_times": {"this_property": ["r²SCAN single point with electric field gradients, 2 runs (10 atoms): 26 s (630 k-points) and 52 s (1,248 k-points) on 16 vCPUs (Intel Xeon).", "r²SCAN single point (10 atoms, 288 k-points): 91 s on 4 vCPUs (Intel Xeon).", "Together these used 27 vCPU-minutes."]}}